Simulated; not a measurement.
{"subject": "Diffusion of one Au adatom on bare RuO₂(110)", "series": ["Adatoms on bare RuO₂(110), in which the adatom changes", "Au adatoms on bare faces of compounds and semiconductors, in which the substrate changes"], "substrate": "The cell has Ru₃₆O₇₂ and one adatom, in 11.25 × 11.25 Å at 112°, and is 24.3 Å high. The slab was cut from the bulk crystal, with 3 trilayers. The lowest is held at the bulk's places. Its lattice constants are r²SCAN+rVV10's. This slab's lowest state is magnetic in r²SCAN+rVV10, and more weakly so in RPBE, which wasn't checked against a measurement. In rev-vdW-DF2 the slab's moments of over 0.3 μB are all parallel. The clean slab was relaxed in each semilocal method, also from one random shake, which found nothing lower by over 0.02 eV.", "method": {"rev-vdW-DF2": "Plane-wave PAW in the DFT code, with a cutoff of 510 eV (the middle of a smooth one), 3 × 3 k-points centred on Γ, Gaussian smearing of 0.15 eV extrapolated to zero, and a dipole correction. Spin is collinear, with a free moment. Each site and saddle is converged to 0.03 eV/Å on DFT's own forces, and each saddle's DFT curvature along its path is negative or nearly zero, unless a doubt says otherwise. Forces had an SCF tolerance of 1e-6 eV an atom, which is looser than the default. Each energy had the default, and the program's search for lower electronic states. In a magnetic slab that search keeps the order of the slab's moments.", "r²SCAN+rVV10": "Converged in the same way in the same cell, with a cutoff of 570 eV. Its points began at rev-vdW-DF2's, and it had no search of its own for other sites or paths.", "RPBE": "Converged in the same way in the same cell, with a cutoff of 510 eV. rev-vdW-DF2's points didn't give its barriers, so it had a search of its own, from those paths.", "search": "The learned potential PET-MAD-S v1.6.0, corrected to this case's 48 rev-vdW-DF2 points, proposed the structures. From 11 unlike places it found 2 sites and traced 4 paths between sites. Exchange with the surface's atoms isn't covered. Every energy here is DFT's, but which sites a saddle joins, and the stability of each point in other directions, rest on that corrected potential.", "left_out": "The energies have no zero-point or thermal part, and no spin–orbit coupling. The cell is neutral, and the surface has no defects but those named."}, "known_errors": ["Against 87 measured barriers on flat faces, mostly of metals, r²SCAN+rVV10's median error is 26% (0.08 eV), more often too high than too low, which misses our mark of 20%. Between cases that share an adatom or a substrate and differ by over 0.1 eV, it has the right order in 169 of 186 pairs, with a mean error of 47% of the mean difference. The measurements have errors too, and those of different laboratories sometimes differ severalfold. Only 9 of them aren't on metals (Ge(001), Si(001), TiO2(110), graphene), and there the median error is 31% (0.09 eV), or 26% in PBEsol.", "Against 26 measured adsorption energies of metal atoms, nearly all on metals, r²SCAN+rVV10's median error is 26% (0.53 eV; always guessing the measured median gives 15%), and it binds too strongly in 21. That misses our mark of 10%.", "A harder search from other starts, begun on another potential, was made for 19 random cases of this sort (4 slower ones, on the less symmetric faces above all, had not ended, and may do worse). It changed 1 of 18 barriers by over 0.03 eV (+0.12 eV), and 3 more had a value in only one of the searches. Rearranged structures are only met by chance, and it met one over 0.1 eV below the usual search's lowest in 4 of those cases. In one its lowest site was 0.1 eV (3%) lower.", "Thicker or wider slabs of this sort weren't tried with an adatom."], "meanings": "An adsorption energy is from the clean slab and the free atom, and is negative where the atom binds. A barrier for hopping is the highest saddle on the lowest route that was found from the adatom's lowest site to a copy of it, less that site's energy. A structure counts as rearranged, and not as a site, if an atom of the slab has left its place, or if the adatom lies over 2 Å below where it would touch the slab from above (by covalent radii).", "doubts": ["Some of these results are doubtful; see the notes after them."], "energies_eV": {"barrier for hopping, in the easiest direction": {"rev-vdW-DF2": 0.278, "r²SCAN+rVV10": 0.325, "RPBE": 0.334}, "barrier for hopping, in any other direction": {"RPBE": 0.337}, "adsorption energy": {"rev-vdW-DF2": -1.845, "r²SCAN+rVV10": -1.887, "RPBE": -1.146}}, "not_found": ["rev-vdW-DF2 has no barrier for hopping in any other direction, as it didn't converge on a saddle at the top of the path."], "agreement_between_methods": ["The barrier for hopping spans 0.056 eV among these 3 methods, or 18% of their mean size.", "The adsorption energy spans 0.741 eV among these 3 methods, or 46% of their mean size.", "In RPBE the saddle that is given here for another direction is the lower one, so there it gives the easiest direction's barrier.", "They agree on the sign of each energy that more than one of them gives."], "rates_per_second": {"about": "At 25, 100, 250 and 400 °C, for crossing one copy of that saddle from the site that its barrier counts from, by transition-state theory with no tunnelling or recrossing. Every method takes rev-vdW-DF2's prefactors, which treat the adatom alone, on a held slab, as a quantum harmonic oscillator. The prefactors haven't been checked against measurements, and an error of 0.1 eV in a barrier changes a rate 49-fold at 25 °C and 5.6-fold at 400 °C.", "hopping, in the easiest direction": {"prefactor": "1.6e12, 1.6e12, 1.6e12, 1.6e12 (from vibrations of 1.3, 1.4 and 2.9 THz at the site, and 1.2 and 3.0 THz across the saddle)", "rev-vdW-DF2": "3.2e7, 2.8e8, 3.3e9, 1.3e10", "r²SCAN+rVV10": "5.1e6, 6.5e7, 1.2e9, 5.9e9", "RPBE": "3.6e6, 4.9e7, 9.7e8, 5.0e9", "fastest_over_slowest": "8.8, 5.7, 3.5, 2.6"}, "hopping, in any other direction": {"prefactor": "1.6e12, 1.6e12, 1.6e12, 1.6e12 (assumed to be that for hopping in the easiest direction, so these rates may be tenfold off or more)", "RPBE": "3.2e6, 4.5e7, 9.0e8, 4.8e9"}}, "routes_in_rev-vdW-DF2": {"barrier for hopping, in the easiest direction": "The route runs along the [001] rows. On the corrected potential the route has 3 moves, of 1.0, 3.1 and 1.0 Å, and advances by (-2.6, 1.7) Å."}, "sites_and_saddles_in_rev-vdW-DF2": {"lowest site": {"nearest_neighbours_A": "1 O at 2.26, 1 Ru at 2.65", "height_over_the_clean_slab's_outermost_atom_A": 1.21, "most_displaced_atom_of_the_slab": "O, by 0.23 Å", "adatom's_Bader_charge_e": 0.09, "adatom's_Hirshfeld_moment_muB_along_the_top_layer's": -0.02, "change_in_the_work_function_eV": -0.1, "atoms_around_the_adatom_A": "Au 0.00 0.00 0.00; O -1.13 -1.67 -1.02; Ru 0.55 0.81 -2.46; O 1.17 -1.06 -2.46; O -1.42 0.70 -2.46; Ru -2.45 -0.93 -2.33; Ru 0.04 -2.62 -2.33; O 2.52 0.93 -2.34; O -0.06 2.68 -2.34; O -3.75 -0.05 -1.27; O 1.34 -3.50 -1.27; Ru 3.13 -0.92 -2.55; Ru -2.02 2.57 -2.55"}, "saddle of the hop in the easiest direction": {"energy_over_the_lowest_site_eV": 0.278, "nearest_neighbours_A": "1 Ru at 2.66, 2 O at 2.83, 1 Ru at 3.00", "height_over_the_clean_slab's_outermost_atom_A": 1.15, "most_displaced_atom_of_the_slab": "O, by 0.20 Å", "adatom's_Bader_charge_e": -0.17, "adatom's_Hirshfeld_moment_muB_along_the_top_layer's": -0.01, "change_in_the_work_function_eV": 0.15, "adatom's_rough_share_of_the_motion_along_the_path": 0.86, "atoms_around_the_adatom_A": "Au 0.00 0.00 0.00; Ru 0.98 -0.67 -2.38; O -0.97 -0.90 -2.50; O 0.48 1.23 -2.50; Ru -1.47 1.00 -2.42; O -0.75 -3.31 -1.17; O 2.80 1.92 -1.17; O 1.63 -2.54 -2.27; O 2.96 -0.57 -2.27; O -3.29 -1.59 -1.17; O 0.26 3.65 -1.17; Ru -2.03 -2.47 -2.30; Ru 1.54 2.80 -2.30"}, "other site 1": {"energy_over_the_lowest_site_eV": 0.021, "nearest_neighbours_A": "1 Ru at 2.53", "height_over_the_clean_slab's_outermost_atom_A": 1.33, "most_displaced_atom_of_the_slab": "Ru, by 0.13 Å", "adatom's_Bader_charge_e": -0.16, "adatom's_Hirshfeld_moment_muB_along_the_top_layer's": -0.02, "change_in_the_work_function_eV": 0.1, "atoms_around_the_adatom_A": "Au 0.00 0.00 0.00; Ru 0.00 0.00 -2.53; O 1.96 0.12 -2.51; O -0.62 1.87 -2.51; O 0.61 -1.87 -2.51; O -1.97 -0.12 -2.51; O 1.75 2.59 -1.34; O -1.76 -2.59 -1.34; Ru 2.56 -1.74 -2.67; Ru -2.57 1.74 -2.67"}}, "in_the_other_searches": {"RPBE": {"lowest site": {"nearest_neighbours_A": "1 Ru at 2.58", "size_of_the_adatom's_moment_muB": 0.03}, "saddle of the easiest hop": {"nearest_neighbours_A": "1 Ru at 2.72, 2 O at 2.90, 1 Ru at 3.00", "size_of_the_adatom's_moment_muB": 0.01}}}, "clean_surface": {"work_function_eV": {"rev-vdW-DF2": 5.67, "r²SCAN+rVV10": 5.67, "RPBE": 5.34}, "top_layer's_d_band_centre_from_the_Fermi_level_eV": {"rev-vdW-DF2": {"Ru": -1.2}}, "largest_Hirshfeld_moment_of_an_atom_muB": {"rev-vdW-DF2": 0.47, "r²SCAN+rVV10": 1.47, "RPBE": 0.63}}, "free_atom": {"moment_muB": {"rev-vdW-DF2": 1.0, "r²SCAN+rVV10": 1.0, "RPBE": 1.0}}, "notes_on_the_results": {"doubts": ["The search in RPBE ended with a site or path that DFT hadn't converged and that might change a barrier."]}, "run_times": ["r²SCAN+rVV10 relaxation of a clean slab (108 atoms): 1,003 s on 16 vCPUs (AMD EPYC).", "rev-vdW-DF2 relaxation of a clean slab, 2 runs (108 atoms): 111 to 1,212 s each on 16 vCPUs (AMD EPYC).", "search for sites and paths on the learned potential PET-MAD-S v1.6.0 (109 atoms): 810 s on 8 vCPUs (Intel Xeon).", "rev-vdW-DF2 single points that steer the search in the DFT code, 7 runs (109 atoms): 142 to 865 s each on 16 vCPUs (AMD EPYC 9755, Intel Xeon).", "search for sites and paths on the learned potential PET-MAD-S v1.6.0, corrected to the DFT points so far, 13 runs (109 atoms): 195 to 4,257 s each on 8 vCPUs (AMD EPYC, Intel Xeon).", "rev-vdW-DF2 points that settle a minimum, and its search for lower states, in the DFT code, 3 runs (109 atoms): 812 to 1,661 s each on 16 vCPUs (AMD EPYC, Intel Xeon).", "rev-vdW-DF2 points that settle a saddle, and its search for lower states, in the DFT code, 6 runs (109 atoms): 653 to 1,767 s each on 16 vCPUs (AMD EPYC, Intel Xeon).", "rev-vdW-DF2 single point of a clean slab, with the search for lower states, in the DFT code (108 atoms): 572 s on 16 vCPUs (AMD EPYC).", "rev-vdW-DF2 states of a free atom in the DFT code (1 atoms): 26 s on 8 vCPUs (AMD EPYC).", "rev-vdW-DF2 single points for the adatom's vibrations in the DFT code, 2 runs (109 atoms): 406 to 553 s each on 16 vCPUs (AMD EPYC, Intel Xeon).", "r²SCAN+rVV10 single point of a clean slab, with the search for lower states, in the DFT code (108 atoms): 760 s on 16 vCPUs (AMD EPYC).", "r²SCAN+rVV10 states of a free atom in the DFT code (1 atoms): 41 s on 8 vCPUs (AMD EPYC).", "r²SCAN+rVV10 points that settle a minimum, and its search for lower states, in the DFT code, 2 runs (109 atoms): 386 to 819 s each on 32 vCPUs (AMD EPYC).", "r²SCAN+rVV10 points that settle a saddle, and its search for lower states, in the DFT code (109 atoms): 1,611 s on 32 vCPUs (Intel Xeon).", "RPBE relaxation of a clean slab, 2 runs (108 atoms): 69 to 677 s each on 16 vCPUs (AMD EPYC, Intel Xeon).", "RPBE single point of a clean slab, with the search for lower states, in the DFT code (108 atoms): 372 s on 16 vCPUs (AMD EPYC).", "RPBE states of a free atom in the DFT code (1 atoms): 12 s on 8 vCPUs (AMD EPYC).", "RPBE points that settle a minimum, and its search for lower states, in the DFT code, 4 runs (109 atoms): 1,160 to 2,960 s each on 16 vCPUs (AMD EPYC, AMD EPYC 9755).", "RPBE points that settle a saddle, and its search for lower states, in the DFT code, 4 runs (109 atoms): 767 to 11,317 s each on 16 vCPUs (AMD EPYC, Intel Xeon, Intel Xeon 6975P-C).", "RPBE single points that steer the search in the DFT code, 4 runs (109 atoms): 113 to 1,391 s each on 16 vCPUs (AMD EPYC, AMD EPYC 9755, Intel Xeon)."]}